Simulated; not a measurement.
{"material": "amorphous Fe₅₁B₂₀Ni₁₈Nb₁₁", "nominal_atomic_percent": {"B": 20.0, "Fe": 51.0, "Nb": 11.0, "Ni": 18.0}, "how_its_cells_were_made": "The learned potential PET-OMat-S 1.0 cooled 4 melts of about 100 atoms (starting temperature 2800 to 3100 K) at 77 to 87 K/ps, with its pressure corrected to DFT's, to 45% of their starting temperature, and then to 300 K in a few ps. VASP, in r²SCAN at one k-point, with collinear spin from a ferromagnetic start, then relaxed each glass's atoms and volume at 0 K. So fast a quench leaves more disorder than a real glass has, and the composition may really crystallise or unmix.", "cell": "Number 2 of 4. One cell's values scatter about the glass's.", "atoms_in_the_cell": {"B": 21, "Fe": 52, "Nb": 11, "Ni": 18}, "structure": {"method": "A learned potential's quench, relaxed in r²SCAN by VASP.", "cubic_cell_side_angstrom": 10.388, "positions_angstrom": {"B": [[1.37, 9.89, 7.91], [0.11, 9.22, 6.87], [7.93, 3.86, 0.32], [2.02, 3.8, 7.74], [8.11, 2.08, 0.12], [2.15, 9.55, 1.36], [6.28, 3.32, 3.45], [7.96, 7.04, 0.99], [9.99, 8.29, 3.8], [3.14, 9.51, 8.01], [6.98, 9.52, 4.82], [4.85, 6.42, 1.19], [0.61, 2.73, 8.11], [5.79, 10.15, 2.08], [5.56, 4.83, 8.68], [9.5, 7.46, 0.22], [3.25, 7.79, 9.02], [1.62, 6.24, 2.53], [4.21, 1.85, 6.7], [9.82, 3.96, 5.64], [4.77, 4.79, 7.04]], "Fe": [[7.43, 1.02, 3.65], [4.15, 4.85, 10.21], [1.73, 8.24, 2.74], [9.33, 5.39, 0.15], [4.13, 3.92, 3.76], [10.29, 8.28, 8.8], [0.21, 0.86, 6.9], [0.11, 9.12, 0.84], [1.08, 2.92, 6.1], [3.45, 3.72, 6.07], [3.61, 6.17, 5.67], [1.32, 5.26, 6.2], [6.64, 5.58, 0.25], [7.44, 2.6, 1.93], [1.29, 6.91, 4.53], [9.02, 9.63, 5.14], [3.41, 1.79, 4.69], [9.95, 6.99, 2.22], [1.01, 9.27, 4.99], [5.23, 10.3, 4.04], [6.29, 3.27, 7.1], [7.17, 8.22, 6.45], [2.42, 1.37, 8.43], [9.42, 3.23, 9.43], [8.04, 7.09, 4.46], [5.07, 1.14, 8.48], [7.24, 0.83, 6.29], [3.77, 6.46, 3.3], [9.62, 7.42, 6.3], [6.1, 3.06, 9.94], [7.85, 3.43, 4.91], [1.86, 4.55, 4.0], [0.45, 4.72, 1.95], [8.27, 5.37, 6.36], [1.97, 9.31, 9.74], [10.03, 3.07, 3.55], [8.66, 9.71, 7.68], [6.12, 8.33, 0.65], [8.27, 9.22, 10.15], [7.54, 1.35, 8.64], [6.47, 9.39, 8.5], [6.33, 0.62, 0.33], [8.93, 2.83, 7.19], [1.79, 1.02, 0.6], [5.03, 10.19, 6.4], [3.12, 5.64, 8.15], [2.83, 10.34, 3.31], [5.07, 1.83, 2.45], [2.68, 0.21, 6.28], [1.17, 1.3, 4.57], [5.38, 4.34, 1.83], [5.08, 6.93, 9.38]], "Nb": [[0.01, 5.28, 8.16], [8.13, 4.89, 2.53], [2.2, 2.56, 2.42], [1.85, 7.7, 7.17], [1.61, 3.56, 10.04], [7.92, 7.1, 8.83], [10.16, 0.81, 9.49], [0.12, 0.19, 2.78], [1.42, 6.63, 10.36], [7.84, 8.88, 2.65], [5.97, 5.19, 4.81]], "Ni": [[4.65, 8.54, 2.64], [3.97, 0.03, 1.17], [5.6, 7.84, 4.76], [5.64, 2.25, 5.07], [9.82, 5.44, 4.41], [6.31, 6.68, 2.58], [9.28, 1.61, 5.14], [7.65, 4.57, 8.62], [3.3, 8.51, 4.88], [3.46, 7.82, 0.75], [2.91, 4.98, 1.69], [8.58, 0.56, 1.32], [4.43, 9.45, 9.5], [10.06, 2.5, 1.24], [6.05, 6.2, 7.2], [4.44, 8.04, 7.23], [3.93, 2.28, 0.24], [4.01, 3.3, 8.35]]}}, "density": {"method": "The volume that VASP's r²SCAN gave after the learned potential's quench.", "known_error": "Against 31 measured amorphous metals it was 3% high on average, and its root-mean-square error in a change was 9%.", "g_per_cm3": 7.72}}